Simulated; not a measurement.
{"formula": "Hf3Ga5", "space_group": "Cmcm", "property": "orbital make-up of the electronic states", "method": {"name": "r²SCAN, with Löwdin's projections of the states", "program": "our DFT code", "known_error": "In our tests on 61 crystals, our DFT code and VASP agreed within 0.05 eV on a centre and 1 point on a share nine times in ten, but another choice of orbitals often changes a share by 10 to 60% of itself, and typically moves a centre by 0.1 eV, or by 0.3 for an early metal's d and 0.7 for a metal's p."}, "notes": ["Our DFT code projects the states on free atoms' orbitals, made orthogonal by Löwdin's method, and our own script averages over energy, so counts and shares are approximate.", "A shell's centre is the mean energy of the middle 80% of its filled states, over all its element's atoms, and its marks are the means around their 10% and 90% points. Its count includes its share of the bonds, so a formally empty shell has one too.", "Energies are from the Fermi level, and states are counted down to −17 eV. A shell may have gaps between its marks, so its centre is a mean and needn't be a level. Weight in a distant band can pull a mark far out, and the centre too.", "Densities of states are of both spins, and are converged to about 5%, except beside narrow peaks and in dips. Those at the Fermi level are averaged over about 0.1 eV, so beside a steep edge they take in its tail.", "The rest of the states lies in shells that aren't named, such as most elements' outer s, or in no orbital, as between the atoms. Most metals' empty p shells aren't projected on, so their neighbours' counts and shares take in part of that weight.", "These states are calculated without spin–orbit coupling, which would split Hf 5d."], "values": {"filled_shells": {"Hf 5d": {"electrons_per_atom": 3.2, "centre_eV": -2.45, "lower_mark_eV": -6.6, "upper_mark_eV": -0.4}, "Ga 4s": {"electrons_per_atom": 1.0, "centre_eV": -7.12, "lower_mark_eV": -10.7, "upper_mark_eV": -3.1}, "Ga 4p": {"electrons_per_atom": 2.2, "centre_eV": -3.76, "lower_mark_eV": -8.6, "upper_mark_eV": -1.1}}, "states_at_the_fermi_level_per_eV_per_atom": 0.34, "mean_states_per_eV_per_atom_in_ranges_from_the_fermi_level": {"−1.5 to 0 eV": 0.44, "−0.3 to 0 eV": 0.42, "0 to 0.3 eV": 0.32, "0 to 1.5 eV": 0.38}, "shares_at_the_fermi_level_percent": {"Hf 5d": 66, "Ga 4p": 27, "Ga 4s": 3, "the rest": 4}, "states_at_the_fermi_level_per_eV_per_atom_of_its_element": {"Hf 5d": 0.59, "Ga 4s": 0.018, "Ga 4p": 0.14}}, "structure": {"cell": {"a": 8.742, "b": 7.011, "c": 8.984}, "sites": [["Hf", "4c", 0, 0.1392, 0.25], ["Hf", "8e", 0.2955, 0, 0], ["Ga", "4c", 0, 0.5208, 0.25], ["Ga", "8f", 0, 0.182, 0.5504], ["Ga", "8g", 0.2092, 0.79, 0.25]], "relaxed_in": "r²SCAN", "starting_structure": "a calculated one, made by putting other elements into a structure from the Materials Project or the Crystallography Open Database and relaxing it with the learned potential PET-OMat"}, "ground_state": {"method": "r²SCAN", "program": "our DFT code", "energy_above_hull_meV_per_atom": 16, "magnetic_order": "none"}, "notes_on_the_results": {"notes": ["Within 1.5 eV of the Fermi level the density of states, per eV and atom and averaged over about 0.1 eV, is highest (0.61) at the upper end of that range. Within 1.5 eV of the Fermi level it is lowest (0.14) at +0.45 eV."]}, "run_times": {"this_property": ["Our DFT code, r²SCAN single point with density of states (16 atoms, 196 k-points, 1,152-point k-mesh for the density of states): 46 s on 16 vCPUs (AMD EPYC)."]}}